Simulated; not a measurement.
{"material": "amorphous Si₆₀Al₂₄Zn₁₆ oxide", "family": "silicate glasses and oxynitrides", "design": {"base": "Si", "second": "Al", "second_percent": 24, "third": "Zn", "third_percent": 16, "fourth": null, "fourth_percent": 0, "nitrogen": 0}, "nominal_atomic_percent": {"Al": 8.82, "O": 63.24, "Si": 22.06, "Zn": 5.88}, "method": "One cell of this glass, which learned potentials quenched from the melt and DFT then relaxed. One cell's values scatter about the glass's. Springs kept the hot anions from pairing. So fast a quench leaves more disorder than a real glass has, and the composition may really crystallise or unmix. VASP then calculated the cells in r²SCAN+rVV10 at one k-point, without spin. A cell counts as relaxed if no force is over 0.15 eV/Å. A learned potential proposes how the ions follow a strain or a field, and directions in which it slides are pinned. That can leave one cell's modulus a fifth too high. The moduli are Voigt's averages, an upper bound. Neighbours are counted within 1.32 times the cation's usual distance to its three nearest anions, and their means are over the cations. The mean bond length averages each kind of bond's median. The formation energy is from the elements' crystals and molecules, whose runs had their own cutoff and k-meshes, with no correction. The electrons' responses are plain r²SCAN's. The spectrum is of independent electrons on a finer mesh, with the empty bands raised by HSE06's shift. Tauc's line is fitted where α is 30,000 to 200,000 per cm, and no gap is given where it ends well below the cells' lowest transitions. The index is at 633 nm, from ε∞ in a finite field, with that spectrum's dispersion.", "check_against_measurements": {"summary": "Against measurements on dense films and bulk glasses of oxides and oxynitrides, this method's mean error, and its root-mean-square error in a change, were: density 1% low and 5% (45 cases); Young's modulus 18% low and 21% (29 cases); index 1% high and 3% (34 cases); dielectric constant κ 3% low and 37% (76 cases); Tauc gap 13% low and 23% (31 cases, and 1 with no value). Over amorphous materials of all sorts, they were 1% high and 2% for 50 bond lengths, and 1% high and 13% for 53 coordination numbers. No formation energy or thermal conductivity was compared.", "properties": {"density": {"bar": "met", "least_change_taken_as_resolved": "12%"}, "Young's modulus": {"bar": "missed, with an error in a change of 21% (23% among films), against a bar of 11% and 64% for predicting no change", "least_change_taken_as_resolved": "26%"}, "refractive index": {"bar": "missed, with an error in a change of 4.1% among films, against a bar of 3.5% and 19% for predicting no change", "least_change_taken_as_resolved": "7%"}, "dielectric constant κ": {"bar": "missed, with an error in a change of 37% (45% among films), against a bar of 15% and 90% for predicting no change", "least_change_taken_as_resolved": "45%"}, "Tauc gap": {"bar": "missed, with an error in a change of 23%, against a bar of 9% and 39% for predicting no change", "least_change_taken_as_resolved": "26%"}, "mean bond length": {"bar": "missed, with an error in a change of 2.7% among films, against a bar of 2% and 22% for predicting no change", "least_change_taken_as_resolved": "4%"}, "mean coordination number": {"bar": "missed, with an error in a change of 13% (15% among films), against a bar of 10% and 69% for predicting no change", "least_change_taken_as_resolved": "17%"}}}, "atoms_in_the_cell": {"Al": 8, "O": 62, "Si": 22, "Zn": 6}, "density_g_per_cm3": 2.848, "youngs_modulus_gpa": 86.698, "mean_coordination": 4.111, "mean_bond_length_angstrom": 1.721, "formation_energy_ev_per_atom": -2.836, "static_dielectric_constant": 5.724, "refractive_index": 1.57, "tauc_gap_ev": 5.662, "bulk_modulus_gpa": 58.24, "shear_modulus_gpa": 34.627, "electronic_dielectric_constant": 2.431, "hse06_gap_between_levels_at_gamma_ev": 5.317, "failures": [], "structure_from_the_learned_potential": {"cubic_cell_side_angstrom": 10.914, "positions_angstrom": {"Al": [[5.325, 2.746, 1.706], [9.175, 7.059, 0.62], [4.834, 6.161, 4.263], [9.585, 2.571, 7.038], [2.802, 1.493, 2.785], [0.662, 4.392, 8.606], [3.558, 3.531, 8.977], [7.669, 9.338, 9.978]], "O": [[10.713, 7.011, 1.309], [8.724, 1.807, 3.561], [7.004, 0.062, 4.494], [8.484, 3.374, 5.766], [10.274, 3.939, 4.026], [7.3, 10.677, 7.038], [1.954, 3.232, 8.363], [6.729, 8.581, 5.344], [1.05, 6.565, 6.015], [6.706, 4.716, 9.949], [1.789, 10.776, 9.205], [4.425, 2.244, 5.799], [2.258, 0.839, 6.104], [1.451, 8.494, 7.941], [8.172, 0.085, 9.531], [7.692, 10.866, 1.988], [4.255, 0.039, 0.149], [10.334, 1.582, 8.3], [4.815, 3.919, 7.697], [10.657, 1.728, 5.797], [6.568, 6.573, 3.584], [4.091, 4.433, 10.353], [5.262, 4.68, 5.101], [5.123, 6.614, 0.279], [10.302, 4.177, 7.411], [3.493, 6.784, 5.15], [10.205, 10.213, 2.071], [4.2, 6.237, 2.68], [2.427, 6.79, 0.88], [1.026, 8.691, 10.602], [6.173, 1.971, 2.955], [1.409, 8.75, 2.351], [9.067, 6.29, 9.972], [0.133, 4.321, 10.261], [4.869, 10.53, 6.031], [3.627, 2.615, 1.849], [7.872, 5.716, 7.656], [5.942, 4.519, 1.565], [3.631, 0.527, 3.93], [10.085, 7.115, 7.658], [1.531, 2.337, 3.916], [5.909, 2.143, 0.178], [0.469, 1.731, 0.023], [0.769, 10.725, 4.161], [9.234, 2.947, 0.492], [7.768, 4.238, 3.399], [2.816, 4.419, 6.051], [7.823, 2.295, 7.985], [5.76, 0.797, 8.834], [3.622, 1.921, 9.67], [6.047, 9.253, 10.426], [8.062, 5.999, 1.437], [3.498, 8.829, 9.699], [8.781, 6.733, 5.025], [1.679, 5.098, 3.894], [1.796, 0.381, 1.852], [4.194, 8.665, 1.364], [7.991, 8.262, 8.701], [0.705, 3.669, 1.827], [8.325, 8.565, 3.173], [1.42, 5.951, 8.522], [8.579, 8.785, 0.571]], "Si": [[10.875, 3.202, 0.461], [8.8, 3.288, 4.2], [4.537, 9.349, 10.845], [1.943, 9.178, 9.328], [0.802, 7.052, 7.562], [7.36, 0.979, 3.226], [0.828, 3.832, 3.409], [3.85, 0.768, 5.482], [7.286, 0.789, 8.302], [2.26, 5.772, 5.288], [8.711, 9.624, 2.02], [4.983, 1.233, 10.181], [3.951, 7.052, 1.358], [0.983, 1.143, 5.057], [7.708, 7.658, 4.387], [0.829, 10.224, 2.611], [4.339, 3.834, 6.109], [1.166, 7.777, 1.047], [8.687, 6.854, 8.472], [6.447, 10.165, 5.751], [7.098, 5.347, 2.51], [5.439, 5.077, 10.858]], "Zn": [[1.31, 1.382, 8.089], [6.812, 4.121, 8.04], [9.672, 1.289, 10.039], [2.211, 0.912, 10.827], [8.493, 4.474, 10.606], [9.28, 5.37, 6.224]]}}, "structure_relaxed_by_dft": {"cubic_cell_side_angstrom": 10.895, "positions_angstrom": {"Al": [[5.32, 2.753, 1.715], [9.164, 7.046, 0.601], [4.843, 6.137, 4.258], [9.557, 2.562, 7.033], [2.802, 1.49, 2.784], [0.64, 4.393, 8.603], [3.54, 3.539, 8.968], [7.655, 9.327, 9.959]], "O": [[10.696, 6.982, 1.302], [8.722, 1.793, 3.544], [6.997, 0.057, 4.487], [8.458, 3.358, 5.757], [10.264, 3.933, 4.042], [7.293, 10.668, 7.028], [1.936, 3.243, 8.356], [6.734, 8.558, 5.343], [1.055, 6.546, 6.006], [6.708, 4.701, 9.924], [1.79, 10.762, 9.185], [4.427, 2.22, 5.8], [2.251, 0.832, 6.105], [1.448, 8.489, 7.915], [8.144, 0.094, 9.525], [7.671, 10.845, 1.972], [4.249, 0.047, 0.164], [10.305, 1.572, 8.294], [4.799, 3.907, 7.689], [10.628, 1.727, 5.793], [6.566, 6.559, 3.583], [4.088, 4.437, 10.338], [5.263, 4.654, 5.09], [5.136, 6.609, 0.278], [10.264, 4.172, 7.41], [3.509, 6.77, 5.149], [10.191, 10.194, 2.056], [4.207, 6.216, 2.676], [2.436, 6.771, 0.863], [1.021, 8.673, 10.579], [6.162, 1.972, 2.961], [1.416, 8.726, 2.345], [9.049, 6.291, 9.93], [0.086, 4.31, 10.249], [4.861, 10.488, 6.028], [3.623, 2.636, 1.872], [7.832, 5.725, 7.612], [5.94, 4.511, 1.56], [3.617, 0.515, 3.927], [10.056, 7.116, 7.618], [1.533, 2.334, 3.918], [5.899, 2.15, 0.186], [0.461, 1.724, 0.03], [0.761, 10.705, 4.155], [9.196, 2.927, 0.513], [7.773, 4.229, 3.381], [2.81, 4.398, 6.034], [7.805, 2.305, 7.98], [5.737, 0.804, 8.817], [3.607, 1.931, 9.663], [6.04, 9.242, 10.416], [8.053, 5.996, 1.422], [3.493, 8.816, 9.688], [8.797, 6.714, 4.988], [1.688, 5.096, 3.88], [1.798, 0.382, 1.85], [4.19, 8.65, 1.373], [7.965, 8.267, 8.668], [0.699, 3.659, 1.83], [8.315, 8.55, 3.158], [1.391, 5.954, 8.525], [8.574, 8.771, 0.554]], "Si": [[10.837, 3.187, 0.477], [8.788, 3.272, 4.191], [4.53, 9.339, 10.835], [1.94, 9.165, 9.307], [0.792, 7.049, 7.543], [7.348, 0.972, 3.217], [0.833, 3.828, 3.41], [3.842, 0.747, 5.48], [7.266, 0.796, 8.291], [2.267, 5.762, 5.277], [8.697, 9.606, 2.003], [4.969, 1.241, 10.17], [3.955, 7.034, 1.355], [0.977, 1.141, 5.055], [7.708, 7.642, 4.374], [0.83, 10.202, 2.605], [4.332, 3.81, 6.099], [1.168, 7.752, 1.04], [8.655, 6.857, 8.433], [6.443, 10.139, 5.744], [7.098, 5.34, 2.5], [5.446, 5.068, 10.839]], "Zn": [[1.303, 1.383, 8.076], [6.793, 4.121, 8.011], [9.633, 1.293, 10.034], [2.201, 0.91, 10.807], [8.506, 4.467, 10.565], [9.261, 5.353, 6.194]]}}, "run_times": ["melt and quench on the learned potential PET-MAD-S 1.6 (with VASP's single points, to correct its pressure), 6 runs (98 to 103 atoms): 5,290 to 5,761 s each on 4 vCPUs (AMD EPYC).", "r²SCAN+rVV10 relaxation in VASP, 6 runs (98 to 103 atoms): 336 to 1,066 s each on 16 vCPUs (AMD EPYC, Intel Xeon).", "r²SCAN response to a field in VASP, 4 runs (98 to 103 atoms): 675 to 1,309 s each on 16 vCPUs (AMD EPYC, Intel Xeon).", "r²SCAN+rVV10 force constants in VASP, 4 runs (98 to 103 atoms): 720 to 1,454 s each on 16 vCPUs (AMD EPYC).", "r²SCAN+rVV10 elastic constants in VASP, 6 runs (98 to 103 atoms): 1,340 to 2,413 s each on 16 vCPUs (AMD EPYC, Intel Xeon).", "HSE06 levels in VASP, 4 runs (98 to 103 atoms): 112 to 135 s each on 16 vCPUs (AMD EPYC, Intel Xeon).", "r²SCAN optical spectrum in VASP, 4 runs (98 to 103 atoms): 393 to 940 s each on 16 vCPUs (AMD EPYC, Intel Xeon)."]}